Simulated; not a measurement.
{"formula": "ZnInGaO4", "space_group": "R3m", "property": "core-level binding energy in X-ray photoemission", "of": {"line": "Zn 2p3/2"}, "method": {"name": "HSE06 without the valence electrons' spin–orbit coupling, with a core electron taken out of one atom in a supercell of 63 atoms, and the valence electrons relaxed (ΔSCF)", "program": "dft", "known_error": "In our tests without moments, this calculation in HSE06 put 15 measured lines of elements past Ti too low by 0.4 to 2.8 eV, so only differences between one element's crystals should be set against measurements."}, "notes": ["The hole leaves the supercell charged. The DFT code adds 0.56 eV for its periodic images, with the electrons' permittivity of 4.1 that it gives in r²SCAN.", "Counted from the valence band's top, an energy tells as much of that top as of the atom's charge, and a spectrum that is counted from the Fermi level would lie higher.", "The energies are the calculation's own, with no measured line to set their scale. In the supercell, the DFT code's search for a lower state of the electrons was off. Satellites, vibrations and surfaces are left out.", "The remaining notes are on the crystal's structure and ground state.", "The gap of an oxide of Zn, Cd, In or tetravalent Sn in r²SCAN is often half the real one."], "structure": {"cell": {"a": 3.311, "c": 25.764}, "sites": [["Zn", "3a", 0, 0, 0], ["In", "3a", 0, 0, 0.2157], ["Ga", "3a", 0, 0, 0.4316], ["O", "3a", 0, 0, 0.0977], ["O", "3a", 0, 0, 0.3553], ["O", "3a", 0, 0, 0.5074], ["O", "3a", 0, 0, 0.9235]], "relaxed_in": "r²SCAN", "starting_structure": "a calculated one from the Materials Project"}, "values": {"binding_energy_from_the_valence_band_top_eV": 1016.0, "counted_from": "the valence band's top"}, "ground_state": {"method": "r²SCAN", "program": "dft", "energy_above_hull_meV_per_atom": 22, "magnetic_order": "none"}, "notes_on_the_results": {"notes": ["The same calculation in plain r²SCAN gives 1022.19 eV. Part of that difference is the core's own, and alike in all of the element's crystals."]}, "run_times": {"this_property": ["HSE06 single point (7 atoms, 100 k-points): 11 s on 16 vCPUs (AMD EPYC).", "r²SCAN DFPT permittivity and Born charges with their ground state (7 atoms, 338 k-points, further k-points of its own for the field's response): 18 s on 16 vCPUs (AMD EPYC).", "pydefect, image-charge correction: 2 s on 4 vCPUs (AMD EPYC).", "HSE06 ΔSCF core-level binding energy from a ground state and a spin-polarised core-hole run (63 atoms, 15 k-points): 18 min on 32 vCPUs (AMD EPYC).", "r²SCAN single point (7 atoms, 135 k-points): 6 s on 4 vCPUs (AMD EPYC).", "r²SCAN ΔSCF core-level binding energy from a ground state and a spin-polarised core-hole run (63 atoms, 15 k-points): 1.8 min on 16 vCPUs (AMD EPYC).", "Together these used 10 vCPU-hours."]}}